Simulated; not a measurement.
{"formula": "CsKSnF6", "space_group": "P312", "property": "refractive index and optical absorption", "method": {"name": "r²SCAN by independent particles, moved to HSE06's gap, without excitons, local fields, phonons or spin–orbit coupling", "program": "dft", "known_error": "In our tests on 54 crystals with direct gaps over 1.2 eV, it missed the refractive index measured below the gap by 3% on average, while Abbe numbers were about a quarter too high, and absorption near the edge was often only half the measured."}, "notes": ["The onsets rest on HSE06's gap, which is too narrow in such halides, and leave out excitons, which lower a real edge and so take back part of that error. In our tests on five, that gap lay from 1.5 eV under the measured edge of absorption to 0.3 above it.", "The remaining notes are on the crystal's structure and ground state.", "The gap of a halide in r²SCAN is typically 25 to 35% too narrow, by our tests."], "structure": {"cell": {"a": 6.386, "c": 5.819}, "sites": [["Cs", "1a", 0, 0, 0], ["K", "1d", "1/3", "2/3", 0.5], ["Sn", "1f", "2/3", "1/3", 0.5], ["F", "6l", 0.4143, 0.0741, 0.6918]], "relaxed_in": "r²SCAN", "starting_structure": "a calculated one from the Alexandria database"}, "values": {"refractive_index_at_long_wavelengths": 1.36, "electronic_permittivity": 1.86, "refractive_index_at_589_nm": 1.37, "birefringence_at_long_wavelengths": 0.007, "birefringence_at_589_nm": 0.007, "abbe_number": 87, "onset_of_direct_absorption_at_1_per_μm_eV": 8.28, "onset_above_band_gap_eV": 0.45, "onset_of_direct_absorption_at_10_per_μm_eV": 8.62, "direct_absorption_at_589_nm_per_μm": 0, "efficiency_of_an_ideal_solar_cell_0.5_μm_thick_by_direct_absorption_percent": 0.0}, "ground_state": {"method": "r²SCAN", "program": "dft", "energy_above_hull_meV_per_atom": 37, "magnetic_order": "none"}, "notes_on_the_results": {"notes": ["Every transition is moved up by 1.33 eV, which makes the least direct gap 7.83 eV, as in HSE06. That is also its band gap.", "The transition across r²SCAN's least direct gap, at Γ, is weak: its Kane energy 2|p|²/m is 0.06 eV, as a mean over polarisations (0.00 across c and 0.17 along c). The first transition at that point whose mean Kane energy is 1 eV or more lies 0.43 eV higher.", "Direct absorption that is under 1 per μm, but can still matter in a thick piece, begins at the least direct gap of 7.83 eV.", "Some polarisation reaches 1 per μm at 8.25 eV, and at 8.37 eV all of them do, a spread of 0.11 eV. By axis, it is first reached at 8.37 eV across c and 8.25 eV along c.", "Up to 15 eV, the mean ε₂, smoothed by 0.1 eV, has peaks of 1.6 at 9.4 eV, 1.6 at 11.2 eV and 1.2 at 12.9 eV."]}, "run_times": {"this_property": ["HSE06 single point with band energies (9 atoms, 36 k-points, bands at 2 k-points): 23 s on 16 vCPUs (Intel Xeon).", "r²SCAN single point with independent-particle optics (9 atoms, 96 k-points, 79 bands, k·p interpolation between the k-points): 34 s on 4 vCPUs (Intel Xeon).", "r²SCAN single point with independent-particle optics (9 atoms, 96 k-points, 1 k-point for the optics, 25 empty bands): 13 s on 4 vCPUs (Intel Xeon).", "Together these used 9.3 vCPU-minutes."]}}